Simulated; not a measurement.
{"formula": "Zn4Ga2Al", "space_group": "R-3m", "property": "relaxed structure and formation energy", "method": {"name": "r²SCAN", "program": "dft", "known_error": "On alloys and other crystals with few anions or none in our tests, it missed measured formation enthalpies by 0.05 eV per atom and volumes by 1.5% on average. Its competing phases and elements may have used any of our builds. Put on one zero, their energies agreed within 0.13 meV per atom in nine of ten, but about one magnetic run in fifty ended in another state."}, "notes": ["The hull is built from a list of measured and predicted phases of these elements, in the same method. Most of those were relaxed by a learned potential and then loosely by DFT, which in a few left the potential's cell as it was.", "The states at the Fermi level are averaged over about 0.1 eV.", "A label such as Zn1 counts that element's sites, in the structure's order.", "The formation energy is relative to hcp Zn, α-Ga and fcc Al.", "Our list of phases has no other structure of this formula, so none was compared."], "structure": {"cell": {"a": 2.799, "c": 49.21}, "sites": [["Zn", "6c", 0, 0, 0.1447], ["Zn", "6c", 0, 0, 0.2879], ["Ga", "6c", 0, 0, 0.2351], ["Al", "3a", 0, 0, 0]], "relaxed_in": "r²SCAN", "before_relaxation": {"source": "a calculated one from the Alexandria database", "space_group": "R-3m", "cell": {"a": 2.773, "c": 52.98}, "sites": [["Zn", "6c", 0, 0, 0.1443], ["Zn", "6c", 0, 0, 0.2894], ["Ga", "6c", 0, 0, 0.2376], ["Al", "3a", 0, 0, 0]]}}, "values": {"formation_energy_eV_per_atom": 0.09, "energy_above_hull_meV_per_atom": 90, "cohesive_energy_eV_per_atom": 2.08, "band_gap_eV": 0.0, "states_at_fermi_level_per_eV_per_atom": 0.29, "unenhanced_sommerfeld_coefficient_mJ_per_K2_per_mol_of_atoms": 0.67, "density_g_per_cm3": 6.39, "volume_Å3_per_atom": 15.9, "magnetic_order": "none", "dimensions_of_bonding": 3, "is_polar": false, "nearest_neighbours_Å": {"Zn–Ga": 2.6, "Zn–Zn": 2.7, "Zn–Al": 2.76}, "neighbours": {"Zn1": "9 Zn (3 at 2.70 and 6 at 2.80 Å) and 3 Ga at 2.80 Å [anticuboctahedron]", "Zn2": "1 Ga at 2.60 Å, 3 Al at 2.76 Å and 6 Zn at 2.80 Å", "Ga": "4 Zn (1 at 2.60 and 3 at 2.80 Å) and 6 Ga at 2.80 Å", "Al": "6 Zn at 2.76 Å and 6 Al at 2.80 Å [cuboctahedron]"}, "lowest_mixture_of_other_formulas": [{"formula": "Zn", "share_of_atoms": 0.571}, {"formula": "Ga", "share_of_atoms": 0.286}, {"formula": "Al", "share_of_atoms": 0.143}], "energy_above_that_mixture_meV_per_atom": 90}, "notes_on_the_results": {"notes": ["DFT reaches this structure both by itself and after a learned potential has taken the relaxation's first steps. No distortion of lower symmetry was looked for, except any that an order of spins or orbitals brings, so the crystal may be unstable against one.", "No lower state came from starting with parallel spins."]}, "run_times": {"relaxation_and_ground_state": ["The learned potential PET-MAD, first guess at the structure, which DFT may not use (7 atoms): 10 s on 4 vCPUs (AMD EPYC).", "r²SCAN single point, 6 runs (7 atoms): from 11 s (100 k-points, spin-polarised) to 16 s (784 k-points) on 4 vCPUs (Intel Xeon), summing to 80 s.", "r²SCAN relaxation, 3 runs (7 atoms): from 11 s (169 k-points, 2 steps) to 28 s (338 k-points, 8 steps) on 4 vCPUs (Intel Xeon), summing to 60 s.", "r²SCAN relaxation (7 atoms, 784 k-points, 5 steps): 6 s on 16 vCPUs (AMD EPYC).", "r²SCAN single point with band energies (7 atoms, 392 k-points, bands at 266 k-points): 11 s on 16 vCPUs (AMD EPYC).", "Together these used 15 vCPU-minutes."]}}